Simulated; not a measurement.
{"subject": "Segregation of Cl in place of Si to the coincidence interface of tetragonal MoSi2(110) with N-terminated WC-type TaN(0001)", "series": ["Guests in place of Si at the coincidence interface of tetragonal MoSi2(110) with N-terminated WC-type TaN(0001), in which the guest changes", "Cl in place of Si at the interfaces of MoSi2 (C11b), in which the other material or the faces that meet changes"], "method": "Plane-wave PAW r²SCAN, at a cutoff of 510 eV, with no spin–orbit coupling, zero-point energy or entropy. The periodic cell has 141 sites and one guest for every 0.71 nm² of the interface, 9.0 Å from its images. Its size is fixed, and its second interface, whose atoms are held, is 14.3 Å away across the MoSi2. The learned potential PET-MAD proposed forms at the interface from 72 starts. r²SCAN relaxed 8 of those forms, mostly the likeliest to be lowest. The perfect crystal, in a cell of 81 sites, was searched likewise. Throughout, the perfect crystal included, the guest replaces one Si atom. It may prefer another sort of site, which isn't compared here. A guest beside a vacancy wasn't tried, and a large one may lie lower there. Nor was it tried on the sites of the TaN or inside that, where it may lie lower. Relaxations ran to 0.015 eV/Å, looser than the program's default, on 6 k-points with a Gaussian smearing of 0.25 eV. Each energy is a single point on 33 k-points, at a smearing of 0.15 eV, with a search for lower electronic states, extrapolated to no smearing. In those the program solves a few k-points and interpolates to the rest, which isn't its default, and the search's trials take a coarser mesh. The other cells' meshes are about as dense. The other methods are such single points on r²SCAN's lowest structures, scaled to their own volume of MoSi2: PBEsol (480 eV, lengths × 0.9978) and RPBE (480 eV, lengths × 1.0101). Neighbours are an element's atoms up to 1.25 times as far as its nearest. A segregation energy is a form's energy less that of the guest's lowest form in the perfect crystal, so a negative one means that the interface binds it. The perfect crystal's lowest form was also relaxed in r²SCAN in a cell of 432 sites. That changes its lowest energy by +0.02 eV in r²SCAN, +0.01 eV in PBEsol and +0.02 eV in RPBE, and the segregation energies count from there. Whether the guest would dissolve or precipitate isn't tested.", "known_errors": "In our tests on 6 cases at interfaces, twice the area moved the lowest segregation energy by 0.04 eV on average (8% of the mean size, and at most 0.11 eV), and the change in the work of separation by 0.07 eV on average (8% of the mean size, and at most 0.18 eV). Harder searches on other potentials found a form over 0.05 eV lower, in the bulk or at the interface, in none of 20 random cases, and on the faces in 4 of 20. None of those tests had a compound wire or SiO2. In MoSi2 and WSi2 a defect's energy can converge slowly with the cell's size. So a weak binding's sign may differ at a lower coverage. ", "lab_check": "Too few measurements could be compared to pass or fail our segregation energies at interfaces. Against the only one, a loosely measured enthalpy at Al's interface with Al₂O₃, r²SCAN bound the guest too weakly, by 57% of the measured size.", "clean_interface": {"method": "r²SCAN", "surface_cells_of_wire_and_partner": [4, 9], "angle_between_their_shortest_lattice_vectors_deg": 0.1, "wire_strain_percent": 0, "partner_principal_strains_percent": [2.8, 2.5], "wire_thickness_A": 14.3, "partner_thickness_A": 10.6, "wire_atoms_in_a_full_layer": 12, "wire_atoms_added_at_the_interface": 6, "wires_outer_layers": [{"atoms": 6, "spacing_from_the_partners_first_layer_A": 1.35}, {"atoms": 12, "spacing_from_the_partners_first_layer_A": 3.45}], "pairs_across_the_interface": {"Mo-N": {"shortest_A": 2.06, "within_2.7_A": {"pairs_per_nm2": 8.5, "mean_A": 2.26}}, "Mo-Ta": {"shortest_A": 2.85, "within_3.89_A": {"pairs_per_nm2": 7.1, "mean_A": 3.18}}, "Si-N": {"shortest_A": 1.71, "within_2.18_A": {"pairs_per_nm2": 9.9, "mean_A": 1.8}}, "Si-Ta": {"shortest_A": 2.56, "within_3.37_A": {"pairs_per_nm2": 7.1, "mean_A": 2.83}}}, "work_of_separation_J_m2": 3.42, "parted_face": "The faces keep the interface's own arrangement or number of atoms, so they aren't both perfect.", "work_of_adhesion_against_a_perfect_face_J_m2": 2.63, "work_of_parting_one_layer_within_the_wire_J_m2": 4.0, "found_by": "learned potentials' searches over translations and the number of the wire's formula units, with the lowest forms relaxed in r²SCAN. The orientation and termination were chosen, and the interface was kept sharp.", "antisites": "The clean interface already has Si near a site of the crystal's Mo (0.3 Å from the plane). Sites here are named by their atoms in the clean cell. So a guest or vacancy in such an atom's place is really on the other sublattice, and its binding includes that antisite's removal, while the other element in its place restores the crystal's order."}, "in_the_perfect_crystal": [{"form": "in place of Si", "r²SCAN": {"site_without_the_guest": {"neighbours": "9 Si at a mean 2.88 Å and 5 Mo at a mean 2.60 Å", "Voronoi_volume_A3": 13.4}, "guest_to_neighbours_A": {"Mo": [2.45, 2.72, 2.72, 2.73, 2.73], "Si": [2.66, 2.66, 2.66, 2.67, 2.79, 3.2, 3.2, 3.2, 3.21]}, "guest_Voronoi_volume_A3": 14.3, "largest_move_of_the_host_A": 0.12, "guest_Bader_charge_e": -0.69}}], "at_the_interface": [{"form": "in place of Si, 1.3 Å from the plane (the roomiest site)", "such_places_per_nm2": 1.41, "r²SCAN": {"site_without_the_guest": {"neighbours": "4 Si at a mean 2.54 Å and 4 Mo at a mean 2.61 Å", "Voronoi_volume_A3": 16.4}, "guest_off_that_site_A": 0.73, "guest_to_neighbours_A": {"Mo": [2.69, 2.69, 2.75], "Si": [2.72, 2.78, 2.84, 3.06, 3.23, 3.29], "N": [2.96, 3.44, 3.68]}, "guest_Voronoi_volume_A3": 19.0, "largest_move_of_the_host_A": 0.22, "guest_Bader_charge_e": -0.58, "segregation_energy_eV": -2.92}}, {"form": "in place of Si, 1.4 Å from the plane", "such_places_per_nm2": 1.41, "r²SCAN": {"site_without_the_guest": {"neighbours": "4 Si at a mean 2.55 Å and 4 Mo at a mean 2.60 Å", "Voronoi_volume_A3": 15.7}, "guest_off_that_site_A": 0.74, "guest_to_neighbours_A": {"Mo": [2.63, 2.68, 2.79], "Si": [2.68, 2.81, 2.84, 3.14, 3.18, 3.23, 3.26], "N": [2.99, 3.36, 3.71]}, "guest_Voronoi_volume_A3": 18.5, "largest_move_of_the_host_A": 0.57, "guest_Bader_charge_e": -0.59, "segregation_energy_eV": -2.76}}, {"form": "in place of Si, 1.1 Å from the plane", "such_places_per_nm2": 1.41, "r²SCAN": {"site_without_the_guest": {"neighbours": "5 Si at a mean 2.55 Å and 4 Mo at a mean 2.59 Å", "Voronoi_volume_A3": 13.7}, "guest_off_that_site_A": 1.46, "guest_to_neighbours_A": {"Si": [2.21, 2.71], "Mo": [2.47, 2.61], "N": [2.77, 3.14, 3.42]}, "guest_Voronoi_volume_A3": 17.7, "largest_move_of_the_host_A": 0.64, "guest_Bader_charge_e": -0.77, "segregation_energy_eV": -2.4}}, {"form": "in place of Si, 1.0 Å from the plane", "such_places_per_nm2": 1.41, "r²SCAN": {"site_without_the_guest": {"neighbours": "4 Si at a mean 2.63 Å, 5 Mo at a mean 2.65 Å and 3 N at a mean 3.92 Å", "Voronoi_volume_A3": 15.5}, "guest_off_that_site_A": 1.15, "guest_to_neighbours_A": {"Si": [2.44, 2.98], "Mo": [2.57, 2.57, 2.63], "N": [2.74, 3.08, 3.41]}, "guest_Voronoi_volume_A3": 18.1, "largest_move_of_the_host_A": 0.38, "guest_Bader_charge_e": -0.67, "segregation_energy_eV": -2.18}}, {"form": "in place of Si, 1.2 Å from the plane", "such_places_per_nm2": 1.41, "r²SCAN": {"site_without_the_guest": {"neighbours": "5 Si at a mean 2.56 Å and 4 Mo at a mean 2.58 Å", "Voronoi_volume_A3": 13.7}, "guest_off_that_site_A": 1.2, "guest_to_neighbours_A": {"Si": [2.38, 2.39, 2.68], "Mo": [2.44, 2.63], "N": [2.83, 3.17]}, "guest_Voronoi_volume_A3": 17.0, "largest_move_of_the_host_A": 0.61, "guest_Bader_charge_e": -0.76, "segregation_energy_eV": -2.11}}, {"form": "in place of Si, 0.6 Å from the plane", "such_places_per_nm2": 1.41, "r²SCAN": {"site_without_the_guest": {"neighbours": "1 N at a mean 1.71 Å and 2 Si at a mean 2.31 Å", "Voronoi_volume_A3": 16.0}, "guest_off_that_site_A": 0.65, "guest_to_neighbours_A": {"Si": [2.23, 2.41], "N": [2.33], "Mo": [2.52, 3.01]}, "guest_Voronoi_volume_A3": 18.2, "largest_move_of_the_host_A": 0.3, "guest_Bader_charge_e": -0.68, "segregation_energy_eV": -1.96}}, {"form": "off its site, 0.4 Å from the plane, with one Si site (the tightest) left empty 1.8 Å away", "such_places_per_nm2": 1.41, "r²SCAN": {"site_without_the_guest": {"neighbours": "3 N at a mean 1.84 Å", "Voronoi_volume_A3": 13.0}, "guest_off_that_site_A": 1.77, "guest_to_neighbours_A": {"N": [2.04], "Si": [2.2], "Mo": [2.45]}, "guest_Voronoi_volume_A3": 17.9, "largest_move_of_the_host_A": 0.34, "guest_Bader_charge_e": -0.6, "segregation_energy_eV": -0.85}}], "lowest_form": {"segregation_energy_eV": {"r²SCAN": -2.92, "PBEsol": -2.47, "RPBE": -2.57}, "agreement": "The methods agree on the sign. In r²SCAN, PBEsol and RPBE the interface binds the guest. They span 0.45 eV, or 15% of the largest."}, "cohesion": {"method": "The cell is parted between its two materials by 13 Å of vacuum, with a dipole correction, and relaxed. The change in the work of separation is the guest's energy on the faces less that in its lowest form at the interface (Rice and Wang's measure), so a positive one strengthens it and a negative one embrittles it. This is ideal brittle parting, with no plasticity, and it matters only as far as the guest gathers there. r²SCAN relaxed 6 forms on the faces, all but one from the potential. The two materials stay joined at the cell's second interface.", "lab_check": "This sort missed its lab check, of the sign of a guest's effect on adhesion. With the guest in the lowest form that counted on either face, r²SCAN (in some cases r²SCAN+rVV10) had the right sign in 12 of 13 cases where it lowers a measured adhesion, and in 6 of 11 where it raises one (3 of 11 before we found values on oxides' faces unsound, and stopped counting them). With the guest kept on the wire's face those were 9 of 13 and 9 of 11. Most of the measurements are loose, and a bare face can be far more reactive than a real one.", "doubts": ["Some of these results are doubtful; see the notes after them."], "with_the_guest_on_the_face_of_the_wire": {"form": "in place of Si, in the outermost plane of the face of MoSi2", "r²SCAN": {"site_without_the_guest": {"neighbours": "2 Mo at a mean 2.40 Å and 1 Si at a mean 2.45 Å"}, "guest_off_that_site_A": 1.16, "guest_to_neighbours_A": {"Mo": [2.45, 2.49]}, "largest_move_of_the_host_A": 0.21, "guest_Bader_charge_e": -0.62, "change_in_work_function_eV": 0.1, "segregation_energy_eV": -7.36}, "change_in_work_of_separation_eV_per_guest": {"r²SCAN": -4.44, "PBEsol": -4.34, "RPBE": -4.31}}, "with_the_guest_on_the_face_of_the_other_material": {"form": "on an atom of Ta that has come out through the N layer of the face of TaN, with one Si site left empty on the other face", "r²SCAN": {"site_without_the_guest": {"neighbours": "4 Si at a mean 2.54 Å and 4 Mo at a mean 2.61 Å"}, "guest_to_neighbours_A": {"Ta": [2.28]}, "largest_move_of_the_host_A": 0.16, "guest_Bader_charge_e": -0.56, "change_in_work_function_eV": 0.73, "segregation_energy_eV": -5.76}}, "notes_on_the_results": {"doubts": ["Relaxed again without the guest, the host of the form on the MoSi2 ends in another form, 0.19 eV below the clean parted cell in r²SCAN. The guest's energies there count from that host. If it takes that form only once the guest has gone, they're too high by as much.", "Relaxed again without the guest, the host of the form on the TaN ends in another form, 0.22 eV below the clean parted cell in r²SCAN. The guest's energies there count from that host, whose final single point has forces of up to 0.70 eV/Å. If it takes that form only once the guest has gone, they're too high by as much.", "In r²SCAN, on the faces, the cell without the guest is magnetic, which may be an artefact.", "So its faces are metastable, and the value of a guest that disturbs them is unsure by up to about 0.9 eV."]}}, "structure": {"about": "The lowest form at the interface, relaxed in r²SCAN, in Å, from the guest outwards. The interface is normal to z.", "cell": [[9.035, 0.0, 0.0], [4.496, 7.837, 0.0], [0.503, -0.389, 24.841]], "atoms": "Cl 0.00 0.00 0.00; Mo 0.02 -2.57 -0.79; Mo -2.26 1.27 -0.74; Si 2.25 -1.23 -0.90; Mo 2.21 1.40 -0.84; Si -2.29 -1.37 -0.78; Si -0.15 2.69 -0.89; N -0.82 0.85 2.71; Si 2.83 0.13 1.16; Si -2.15 1.64 1.77; Si 1.10 0.68 -3.02; Mo -1.19 -0.66 -3.10; N 0.90 -2.00 2.65; Si -0.08 -3.13 1.55; N 2.37 0.70 2.72; Si 0.96 3.43 0.98; Si 1.09 -1.91 -3.03; Mo 2.59 -2.43 1.20; Si -1.16 1.90 -3.02; N -2.21 -1.85 2.73; Ta 0.82 -0.12 3.90; Mo -3.87 -1.04 1.45; N 0.89 3.35 2.69; Si -2.15 -3.86 -0.80; N -3.55 0.79 2.67; Si -2.27 3.84 -0.71; Ta -2.15 -0.18 3.97; Si 4.47 0.15 -0.69; Si -1.12 -3.23 -3.04; Si -3.40 0.66 -3.01; Mo 3.39 -0.63 -3.02; Mo 1.09 3.31 -3.03; N -2.15 3.24 2.65; Ta -0.60 2.49 3.97; Ta -0.66 -2.70 4.01; Si 3.35 1.98 -3.01; Si -3.40 -1.94 -3.02; Ta 2.40 2.47 3.91; Mo -4.51 -2.62 -0.81; Si 4.51 2.64 -0.77; Si -0.04 0.01 -5.30; Ta 2.38 -2.80 4.00; N -0.63 0.74 5.42; Ta 3.92 -0.10 3.98; N 0.88 -1.86 5.41; Si -2.26 -1.28 -5.27; N 3.93 3.46 2.67; Mo 2.23 1.32 -5.27; Si 2.25 -1.28 -5.28; Si -0.02 2.64 -5.28; Mo 0.00 -2.60 -5.30; Mo -2.29 1.33 -5.30; N 2.37 0.73 5.40; Ta -3.63 -2.75 3.97; N -2.15 -1.88 5.46; N -5.18 -1.92 2.80; N 0.89 3.35 5.40; N -3.65 0.73 5.45; N -2.16 3.34 5.42; Ta 0.88 -0.13 6.82; Si 2.21 3.93 -5.29; Si -2.30 3.93 -5.27; Si -4.55 0.01 -5.29; Ta 5.33 2.52 3.97; Ta -2.14 -0.13 6.83; Mo 5.63 3.28 -3.00; Si -5.65 -3.25 -3.00; Ta -0.63 2.48 6.82; Ta -0.63 -2.74 6.84; Si 4.50 2.64 -5.27; Mo -4.54 -2.59 -5.29; N 3.87 3.36 5.42; Si 1.10 0.67 -7.53; Ta 2.37 2.47 6.83; Mo -1.15 -0.64 -7.57; N -5.15 -1.86 5.44; Ta 2.38 -2.74 6.84; Ta 3.88 -0.13 6.85; Si 1.09 -1.95 -7.56; Si -1.17 1.96 -7.56; Ta -3.64 -2.75 6.83; Mo 3.36 -0.63 -7.54; N -0.63 0.75 8.23; Mo 1.10 3.28 -7.54; Si -1.13 -3.23 -7.55; Si -3.39 0.67 -7.56; Si 3.34 1.97 -7.52; N 0.89 -1.87 8.24; Si -3.41 -1.94 -7.54; N 2.37 0.74 8.27; N -2.14 -1.88 8.23; N 0.87 3.34 8.22; Ta 5.38 2.48 6.84; N -3.64 0.74 8.25; N -2.15 3.35 8.23; N 3.88 3.35 8.25; Ta 0.86 -0.14 9.70; Si -0.06 0.00 -9.86; N -5.15 -1.87 8.24; Ta -2.11 -0.14 9.66; Si -5.64 -3.23 -7.54; Mo 5.62 3.29 -7.54; Ta -0.63 2.50 9.68; Ta -0.62 -2.72 9.66; Mo 2.20 1.31 -9.76; Si 2.23 -1.28 -9.80; Si -0.03 2.62 -9.80; Mo -0.02 -2.59 -9.84; Mo -2.29 1.32 -9.84; Si -2.25 -1.27 -9.92; Ta 2.37 2.48 9.75; Ta 2.41 -2.76 9.69; Ta 3.89 -0.13 9.76; Ta -3.66 -2.76 9.68; Si -2.32 3.92 -9.75; Si 2.19 3.96 -9.80; Si -4.54 -0.02 -9.80; Si 4.51 2.65 -9.70; N -0.66 0.71 11.01; Mo -4.53 -2.59 -9.76; N 0.84 -1.89 11.01; N 2.27 0.67 10.97; N -2.13 -1.88 10.96; Ta 5.39 2.48 9.74; N 0.85 3.35 10.88; N -3.51 0.65 10.90; N -2.16 3.34 10.88; N 3.87 3.51 10.90; N -5.15 -1.89 10.89; Si 1.19 0.73 -12.17; Mo -1.16 -0.63 -12.29; Si 1.07 -1.90 -12.18; Si 3.40 2.01 -11.73; Si -1.15 1.94 -12.18; Mo 3.36 -0.70 -11.97; Mo 1.03 3.32 -11.98; Si -1.18 -3.42 -12.23; Si -3.58 0.73 -12.23; Si -3.35 -1.90 -12.24; Si -5.69 -3.26 -11.82; Mo 5.65 3.31 -12.01"}, "run_times": ["relaxations with the learned potential PET-MAD, which propose the guest's sites, 3 runs (81 to 141 atoms): 35 to 544 s each on 16 vCPUs (AMD EPYC).", "r²SCAN relaxation, 26 runs (81 to 141 atoms): 67 to 2,162 s each on 8 vCPUs (AMD EPYC, Intel Xeon).", "r²SCAN single point, with a search for lower electronic states, in the DFT code, 4 runs (81 atoms): 231 to 413 s each on 8 vCPUs (AMD EPYC).", "PBEsol stresses of the perfect crystal, for its lattice, in the DFT code (3 atoms): 20 s on 16 vCPUs (AMD EPYC).", "PBEsol single point, with a search for lower electronic states, in the DFT code, 4 runs (81 atoms): 127 to 210 s each on 8 vCPUs (AMD EPYC).", "RPBE stresses of the perfect crystal, for its lattice, in the DFT code (3 atoms): 19 s on 16 vCPUs (AMD EPYC).", "RPBE single point, with a search for lower electronic states, in the DFT code, 4 runs (81 atoms): 194 to 352 s each on 8 vCPUs (AMD EPYC, Intel Xeon).", "r²SCAN single point, with a search for lower electronic states, in the DFT code, 2 runs (141 atoms): 48 to 127 s each on one H200.", "r²SCAN single point, with a search for lower electronic states, in the DFT code, 13 runs (141 to 432 atoms): 54 to 366 s each on one H100.", "PBEsol single point, with a search for lower electronic states, in the DFT code, 7 runs (141 to 432 atoms): 21 to 50 s each on one H100.", "PBEsol single point, with a search for lower electronic states, in the DFT code, 2 runs (141 atoms): 24 to 34 s each on one H200.", "RPBE single point, with a search for lower electronic states, in the DFT code, 7 runs (141 to 432 atoms): 23 to 70 s each on one H100.", "RPBE single point, with a search for lower electronic states, in the DFT code, 2 runs (141 atoms): 24 to 45 s each on one H200.", "rev-vdW-DF2 stresses of the perfect crystal, for its lattice, in the DFT code (3 atoms): 36 s on 16 vCPUs (Intel Xeon).", "rev-vdW-DF2 single point, with a search for lower electronic states, in the DFT code, 2 runs (81 atoms): 102 to 119 s each on 8 vCPUs (AMD EPYC).", "r²SCAN relaxation (432 atoms): 22 s on one H100.", "rev-vdW-DF2 single point, with a search for lower electronic states, in the DFT code, 2 runs (432 atoms): 25 to 34 s each on one H100."]}